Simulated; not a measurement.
{"formula": "CsTmZnTe3", "space_group": "Cmcm", "property": "point defect", "of": {"defect": "Al on Zn's site"}, "method": {"name": "r²SCAN+rVV10 supercell at one k-point, searched from several starting structures in PBEsol, corrected for its size, and set against HSE06's band edges", "program": "VASP 6.6.1, with our DFT code for the band edges and the permittivity, and pydefect 0.10.1 for the correction", "known_error": "Twenty donors' levels were 0.15 eV from measured ones on average, but the seven deeper than 0.1 eV were 0.4 off and the worst 1.4; formation energies were 0.5 eV off for Schottky and Frenkel pairs, nearly all in halides, and a like calculation of neutral oxygen vacancies was 0.8 eV off."}, "notes": ["Charges from +1 to −1 were calculated, in a supercell of 48 atoms whose images lie 10.6 Å apart. There, at one mean-value k-point, away from Γ, VASP relaxed eleven defect structures with PBEsol, and then, with r²SCAN+rVV10, the best at each charge that the defect held. A relaxation stops, often at its first step in the second functional, once it is predicted to gain under 4 meV more in the first or 8 meV in the second, and that gain is counted. One that runs out of steps may have up to 50 meV left. The size correction (after Kumagai and Oba) uses a static permittivity of 7.1 to 13.5 by axis.", "The competing phases have Tm only as trivalent, so a real phase with another valence could raise the defect's least cost.", "Only the nearest neighbours are listed, so longer bonds may be left out.", "The remaining notes are on the crystal's structure and ground state.", "Tm is calculated as trivalent, with its 4f electrons held in the core, so their moment and levels are left out. Its PAW file is pslibrary's, regenerated with an added f projector that was set by agreement with VASP.", "Tm's empty 4f level may really lie below the conduction band, and narrow the gap.", "The gap in r²SCAN+rVV10 is typically 20 to 30% too narrow, by our tests.", "With spin–orbit coupling a gap in r²SCAN+rVV10 is usually too narrow, so it needn't be nearer the real one than the gap without.", "The ground state's values with spin–orbit coupling are our DFT code's without it, plus the changes that VASP finds in r²SCAN, since our DFT code can't add it with our PAW files that hold 4f electrons in the core."], "caution": "The crystal's structure or ground state is in some doubt; see the notes after the results.", "values": {"host_band_gap_eV": 2.09, "stable_charges": [1, -1], "transition_levels": [{"charges": "+1/-1", "above_valence_band_eV": 1.93, "below_conduction_band_eV": 0.16}], "formation_energy_with_fermi_level_at_valence_band_top_eV": {"+1": -0.85, "-1": 3.0}, "formation_energy_with_fermi_level_in_mid_gap_eV": 0.19, "growth_for_these_energies": {"favours_the_defect": "most", "chemical_potentials_from_elements_at_0_K_eV": {"Al": 0.0, "Zn": -0.13}, "in_equilibrium_with": ["elemental Al", "solid CsAlTe₂ from Alexandria", "solid CsTm₃Te₅ (structure by analogy)"]}}, "structure": {"cell": {"a": 4.346, "b": 16.742, "c": 11.509}, "sites": [["Cs", "4c", 0, 0.2549, 0.25], ["Tm", "4a", 0, 0, 0], ["Zn", "4c", 0, 0.5401, 0.25], ["Te", "4c", 0, 0.9419, 0.25], ["Te", "8f", 0, 0.3784, 0.5547]], "relaxed_in": "r²SCAN+rVV10", "starting_structure": "a measured one from the Crystallography Open Database"}, "ground_state": {"method": "r²SCAN+rVV10", "program": "our DFT code", "energy_above_hull_meV_per_atom": 0, "magnetic_order_without_4f_moments": "none"}, "notes_on_the_results": {"notes": ["Aligned by the mean electrostatic potential, HSE06's valence-band top lies 0.22 eV below r²SCAN+rVV10's, and its conduction-band bottom 0.16 eV above r²SCAN+rVV10's, whose gap is 1.71 eV with the supercell's settings. These values leave out spin–orbit coupling, which narrows the ground state's gap by 0.24 eV. The 4f electrons of Tm are held in the core, so any band edge, level or trapping that they would bring is left out. Unless it is said below, a deep level stays put while those edges move, so its depth changes by that edge's shift.", "The level (+1/−1) takes more than one electron at once (negative U), and there the charge 0 lies 0.11 eV higher by a hydrogen-like estimate.", "At a charge of +1, it has 4 Te at 2.61 to 2.68 Å, where Zn had 4 Te at 2.63 to 2.72 Å. At a charge of −1, it has 4 Te at 2.71 to 2.88 Å and 2 Tm at 3.08 Å, where Zn had 4 Te at 2.63 to 2.72 Å, and lies 0.5 Å off the site.", "With the Fermi level less than 0.85 eV above the valence-band top its energy is below zero, so it would form until it had pushed the Fermi level back.", "The remaining notes are on the crystal's structure and ground state.", "The ground state's band edges weren't searched for again with spin–orbit coupling, so its gap with that may be too wide."]}, "run_times": {"this_property": ["Our DFT code, r²SCAN single point, 2 runs (12 atoms): 7 s (24 k-points) and 13 s (120 k-points) on 4 vCPUs (AMD EPYC).", "Our DFT code, r²SCAN single point with band energies (12 atoms, 24 k-points, bands at 49 k-points): 9 s on 16 vCPUs (Intel Xeon).", "Our DFT code, r²SCAN single point with band energies, 2 runs (12 atoms): 7 s (24 k-points, bands at 8 k-points) and 18 s (81 k-points, bands at 4 k-points) on 4 vCPUs.", "Our DFT code, HSE06 single point with band energies (12 atoms, 24 k-points, bands at 1 k-point): 2.1 min on 16 vCPUs (Intel Xeon).", "Our DFT code, r²SCAN DFPT Γ-point phonons, permittivity and Born charges with their ground state (12 atoms, 48 k-points, 768-point k-mesh for the field's response in a reduced basis): 4.2 min on one H100 GPU.", "pydefect, finite-size charge corrections, 10 runs: 2 to 3 s each on 4 vCPUs, summing to 25 s.", "Its runs, timed or not, include those on the perfect crystal, and any on an element, but not those behind its hull of competing phases."]}}